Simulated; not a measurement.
{"series": "Ga on Zn in cubic ZnS", "what_changes": "the dopant's concentration, and with it the shape of its ordered array", "about": "These values are gathered from the members' own records, and the series may have further members that aren't given here. A pair of members is compared in the methods that have both. The methods disagree on it if two put it in opposite orders, each by more than any stated margin, and it's otherwise too close to tell if one is within that margin. Signs are counted likewise. A percentage is null where the mean size is within the margin. Agreement between methods doesn't show that they're right.", "quantities": [{"quantity": "free electrons for each dopant, with holes negative", "methods_and_checks": ["Plane-wave PAW calculations in VASP 6.6.1 (our patched build) of ordered supercells with the undoped lattice, on r²SCAN's structures (with rVV10 in a layered host), with no spin–orbit coupling. Our own script unfolds their bands onto the host's."], "members": [{"member": "1.56% of the Zn sites (4.0×10²⁰ cm⁻³)", "note": "In r²SCAN, TASK and LAK it has a moment. In r²SCAN, TASK and LAK a band edge isn't well defined.", "r²SCAN": 0.0, "TASK": 0.0, "LAK": 0.0}, {"member": "3.12% of the Zn sites (8.0×10²⁰ cm⁻³)", "note": "In r²SCAN, TASK and LAK it has a moment. In r²SCAN its carriers are neither clearly free nor clearly bound. In r²SCAN, TASK and LAK a band edge isn't well defined.", "TASK": 0.0, "LAK": 0.0}, {"member": "6.25% of the Zn sites (1.6×10²¹ cm⁻³)", "note": "In HSE06, r²SCAN, TASK and LAK it has a moment. In r²SCAN its carriers are neither clearly free nor clearly bound. In HSE06, r²SCAN, TASK and LAK a band edge isn't well defined.", "HSE06": 0.0, "TASK": 0.0, "LAK": 0.0}], "agreement": {"margin": 0.15, "all methods": {"on_each_member's_sign": {"agree": 0, "disagree": 0, "too_close_to_tell": 3}, "on_each_pair's_order": {"agree": 0, "disagree": 0, "too_close_to_tell": 3}}, "LAK against TASK": {"on_each_member's_sign": {"agree": 0, "disagree": 0, "too_close_to_tell": 3}, "on_each_pair's_order": {"agree": 0, "disagree": 0, "too_close_to_tell": 3}, "mean_difference": 0.0, "mean_absolute_difference_as_percent_of_the_mean_size": null, "mean_absolute_difference_in_changes_between_members_as_percent_of_their_mean_size": null}}}, {"quantity": "the gap between the cell's own filled and empty bands, at the undoped lattice, in eV", "methods_and_checks": ["Plane-wave PAW calculations in VASP 6.6.1 (our patched build) of ordered supercells with the undoped lattice, on r²SCAN's structures (with rVV10 in a layered host), with no spin–orbit coupling. Our own script unfolds their bands onto the host's. It's over the k-points that were run, and counts the dopant's own bands. It's negative where they overlap, and isn't given where the carriers are clearly free or a band is partly filled."], "members": [{"member": "1.56% of the Zn sites (4.0×10²⁰ cm⁻³)", "note": "In r²SCAN, TASK and LAK it has a moment. In r²SCAN, TASK and LAK a band edge isn't well defined.", "r²SCAN": 0.009, "TASK": 0.684, "LAK": 0.361}, {"member": "3.12% of the Zn sites (8.0×10²⁰ cm⁻³)", "note": "In r²SCAN, TASK and LAK it has a moment. In r²SCAN its carriers are neither clearly free nor clearly bound. In r²SCAN, TASK and LAK a band edge isn't well defined.", "r²SCAN": -0.061, "TASK": 0.587, "LAK": 0.299}, {"member": "6.25% of the Zn sites (1.6×10²¹ cm⁻³)", "note": "In HSE06, r²SCAN, TASK and LAK it has a moment. In r²SCAN its carriers are neither clearly free nor clearly bound. In HSE06, r²SCAN, TASK and LAK a band edge isn't well defined.", "HSE06": 0.246, "r²SCAN": -0.142, "TASK": 0.582, "LAK": 0.23}], "agreement": {"margin": 0.01, "all methods": {"on_each_member's_sign": {"agree": 0, "disagree": 2, "too_close_to_tell": 1}, "on_each_pair's_order": {"agree": 2, "disagree": 0, "too_close_to_tell": 1}}, "TASK against r²SCAN": {"on_each_member's_sign": {"agree": 0, "disagree": 2, "too_close_to_tell": 1}, "on_each_pair's_order": {"agree": 2, "disagree": 0, "too_close_to_tell": 1}, "mean_difference": 0.682, "mean_absolute_difference_as_percent_of_the_mean_size": 965.6, "mean_absolute_difference_in_changes_between_members_as_percent_of_their_mean_size": 50.3}, "LAK against r²SCAN": {"on_each_member's_sign": {"agree": 0, "disagree": 2, "too_close_to_tell": 1}, "on_each_pair's_order": {"agree": 3, "disagree": 0}, "mean_difference": 0.361, "mean_absolute_difference_as_percent_of_the_mean_size": 511.3, "mean_absolute_difference_in_changes_between_members_as_percent_of_their_mean_size": 13.2}}}, {"quantity": "the lattice's mean linear strain over the dopants' density, in Å³", "methods_and_checks": ["r²SCAN in VASP 6.6.1 (our patched build): the stress of an ordered supercell, relaxed at the undoped lattice, over the host's stiffness. Against measured lattices, for 17 dopants in Si, Ge, diamond, GaAs, GaSb and two oxides, the median error in the strain over the dopants' density was 0.25 Å³, or 9%, with every sign right, which passed our check. In those oxides, Nb's in SrTiO₃ was 1% too large, and Sn's in In₂O₃ 37% too small. It has no layered host."], "members": [{"member": "1.56% of the Zn sites (4.0×10²⁰ cm⁻³)", "note": "In r²SCAN, TASK and LAK it has a moment. In r²SCAN, TASK and LAK a band edge isn't well defined.", "r²SCAN": 3.12}, {"member": "3.12% of the Zn sites (8.0×10²⁰ cm⁻³)", "note": "In r²SCAN, TASK and LAK it has a moment. In r²SCAN its carriers are neither clearly free nor clearly bound. In r²SCAN, TASK and LAK a band edge isn't well defined.", "r²SCAN": 3.18}, {"member": "6.25% of the Zn sites (1.6×10²¹ cm⁻³)", "note": "In HSE06, r²SCAN, TASK and LAK it has a moment. In r²SCAN its carriers are neither clearly free nor clearly bound. In HSE06, r²SCAN, TASK and LAK a band edge isn't well defined.", "r²SCAN": 3.17}]}]}